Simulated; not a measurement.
{"formula": "NaBiO2", "space_group": "P2/c", "property": "electric field gradients and quadrupole couplings", "method": {"name": "r²SCAN", "program": "dft", "known_error": "In our tests on 74 crystals, 83 quadrupole couplings of various elements lay typically 10% from the measured ones, and within 25% four times in five, though small ones can be far off."}, "notes": ["The gradients are for atoms at rest. Vzz is the tensor's principal value of largest size. A coupling is the size of eQVzz/h, for the isotope's tabulated quadrupole moment Q (Stone, IAEA, INDC(NDS)-0833, 2021, and for Bi arXiv:2503.19488). A site's number counts its element's sites in the structure's order. The gradients are calculated with harder PAW data than usual, which can change the gradients at elements other than Bi by about a tenth.", "Spin–orbit coupling is left out, which can move the gradients at and beside Bi. In our tests it moved some heavy elements' by next to nothing, and Bi's in Bi₂Se₃ by over half.", "The remaining notes are on the crystal's structure and ground state.", "The gap in r²SCAN is typically 20 to 30% too narrow, by our tests."], "structure": {"cell": {"a": 5.145, "b": 5.164, "c": 10.624, "beta": 117.86}, "sites": [["Na", "4g", 0.1248, 0.2359, 0.1253], ["Bi", "4g", 0.3879, 0.2419, 0.8771], ["O", "4g", 0.2079, 0.246, 0.628], ["O", "4g", 0.3598, 0.1639, 0.3754]], "relaxed_in": "r²SCAN", "starting_structure": "a calculated one from the Alexandria database"}, "values": {"sites": {"Na": {"Vzz_1e21_V_per_m2": -1.04, "asymmetry": 0.17, "isotope": "23Na", "quadrupole_coupling_size_MHz": 2.62, "highest_NQR_line_MHz": 1.32}, "Bi": {"Vzz_1e21_V_per_m2": -59.5, "asymmetry": 0.73, "Vzz_axis": "at 44° to its shortest bond (to O)", "isotope": "209Bi", "quadrupole_coupling_size_MHz": 607, "highest_NQR_line_MHz": 96.6}, "O1": {"Vzz_1e21_V_per_m2": 6.16, "asymmetry": 0.59, "isotope": "17O", "quadrupole_coupling_size_MHz": 3.82, "highest_NQR_line_MHz": 1.08}, "O2": {"Vzz_1e21_V_per_m2": 6.43, "asymmetry": 0.51, "isotope": "17O", "quadrupole_coupling_size_MHz": 3.98, "highest_NQR_line_MHz": 1.14}}}, "ground_state": {"method": "r²SCAN", "program": "dft", "energy_above_hull_meV_per_atom": 0, "magnetic_order": "none"}, "notes_on_the_results": {"notes": ["By Löwdin's projections, Bi's p orbital along the axis of Vzz holds 0.75 electrons, and the two across it 0.56 each on average. These counts move charge from anions to cations, so they compare only between sites with like neighbours, and to about 0.03 electron. In our tests an imbalance of under 0.2 electron followed the gradient poorly."]}, "run_times": {"this_property": ["r²SCAN single point with electric field gradients (16 atoms, 150 k-points, 800 eV cutoff): 24 s on 16 vCPUs (Intel Xeon).", "r²SCAN single point (16 atoms, 150 k-points): 11 s on 16 vCPUs (Intel Xeon).", "Together these used 9.3 vCPU-minutes."]}}